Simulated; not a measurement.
{"formula": "SnS", "space_group": "Cmcm", "property": "vacancy", "of": {"defect": "Sn vacancy", "charge": 0}, "method": {"name": "r²SCAN+rVV10 supercell, relaxed in a fixed cell", "program": "dft", "known_error": "In 25 pure metals the vacancy's energy was 0.3 eV from the measured one on average and up to 1.1 eV off, and five vacancies other than O's in compounds with a gap were 0.2 to 1.1 eV too low; no alloy or metallic compound was checked, and of magnetic compounds only two oxides, whose O vacancies were 0.3 and 0.9 eV too high."}, "notes": ["Only the neutral defect was calculated, though in a crystal with a gap a charged one may cost less.", "The values leave out spin–orbit coupling.", "The remaining notes are on the crystal's structure and ground state.", "A real form can lie above another if it is made at high pressure or temperature. DFT can also misrank two forms, as r²SCAN puts rutile above anatase, and hcp Co above bcc."], "caution": "The crystal's structure or ground state is in some doubt; see the notes after the results.", "structure": {"cell": {"a": 4.062, "b": 11.565, "c": 4.063}, "sites": [["Sn", "4c", 0, 0.1251, 0.25], ["S", "4c", 0, 0.3476, 0.25]], "relaxed_in": "r²SCAN+rVV10", "starting_structure": "a calculated one from the Materials Project"}, "values": {"formation_energy_with_its_atom_put_in_its_element_eV": null, "element_as": null, "change_of_net_moment_muB": null}, "ground_state": {"method": "r²SCAN+rVV10", "program": "dft", "energy_above_hull_meV_per_atom": 23, "magnetic_order": "none"}, "notes_on_the_results": {"notes": ["Its energy isn't settled. The crystal itself has a lower form, into which the defect lets it relax. With the atom put back, the supercell of 60 atoms relaxes to 8 meV per atom under the crystal, or 0.47 eV in all. There Sn has moved furthest, by 0.15 Å, and to within 0.1 Å the space group is Cmc2_1. The electrons or holes that it frees crowd the bands of so small a supercell, which can make its energy far too high. In a supercell of 60 atoms that repeats every 11.6 Å, the calculation gave 0.96 eV for the vacancy, against grey Sn (space group Fd-3m). That is after 0.87 eV was taken off, by an estimate, for electrons or holes that crowd the bands. The vacancy is set against the supercell relaxed without it, which lies 0.47 eV under the undistorted crystal. A lone vacancy's energy in this crystal may be very different, so nothing here counts as a value. A learned potential (PET-OMat) gave DFT its first guess. Three further starting structures for DFT had a new bond between two of the vacancy's anions. One of those gave the lowest form, though those anions moved apart again. Its lead over the other forms may include the crystal's own gain.", "The remaining notes are on the crystal's structure and ground state.", "The crystal lies 23 meV per atom above another structure of this formula, a measured one (COD 8104281) in space group Pnma.", "In r²SCAN+rVV10, a gap as narrow as this crystal's is often half the real one, or less."]}, "run_times": {"this_property": ["The learned potential PET-OMat, relaxations of a supercell with a vacancy (59 atoms, 1 defect position): 36 s on 16 vCPUs (AMD EPYC).", "r²SCAN+rVV10 relaxation in a fixed cell, 5 runs (8 k-points): from 39 s (59 atoms, 6 steps) to 1.8 min (59 atoms, 16 steps) on 16 vCPUs (AMD EPYC), summing to 5.7 min.", "r²SCAN+rVV10 single point, 11 runs: from 24 s (59 atoms, 8 k-points) to 74 s (59 atoms, 36 k-points) on 16 vCPUs (AMD EPYC), summing to 9.5 min.", "r²SCAN+rVV10 single point, 2 runs (4 atoms): 5 s (120 k-points) and 11 s (540 k-points) on 4 vCPUs (AMD EPYC).", "Together these used 4.2 vCPU-hours.", "Its runs, timed or not, include those on the perfect crystal, but not any shared ones behind its element's energy."]}}